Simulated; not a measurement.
{"formula": "ScAgZn14", "space_group": "Amm2", "property": "electric field gradients and quadrupole couplings", "method": {"name": "r²SCAN", "program": "dft", "known_error": "In our tests on 74 crystals, 83 quadrupole couplings of various elements lay typically 10% from the measured ones, and within 25% four times in five, though small ones can be far off."}, "notes": ["The gradients are for atoms at rest. Vzz is the tensor's principal value of largest size. A coupling is the size of eQVzz/h, for the isotope's tabulated quadrupole moment Q (Stone, IAEA, INDC(NDS)-0833, 2021). A site's number counts its element's sites in the structure's order."], "caution": "Some of these results are doubtful; see the notes after them.", "values": {"sites": {"Sc": {"Vzz_1e21_V_per_m2": -0.72, "asymmetry": 0.56, "Vzz_axis": "along b", "isotope": "45Sc", "quadrupole_coupling_size_MHz": 3.85, "highest_NQR_line_MHz": 0.797}, "Ag": {"Vzz_1e21_V_per_m2": -3.8, "asymmetry": 0.32}, "Zn1": {"Vzz_1e21_V_per_m2": 3.24, "asymmetry": 0.98, "isotope": "67Zn", "quadrupole_coupling_size_MHz": 9.55, "highest_NQR_line_MHz": 2.54}, "Zn2": {"Vzz_1e21_V_per_m2": null}, "Zn3": {"Vzz_1e21_V_per_m2": -2.77, "asymmetry": 0.29, "isotope": "67Zn", "quadrupole_coupling_size_MHz": 8.17, "highest_NQR_line_MHz": 2.41}, "Zn4": {"Vzz_1e21_V_per_m2": -4.38, "asymmetry": 0.92, "isotope": "67Zn", "quadrupole_coupling_size_MHz": 12.9, "highest_NQR_line_MHz": 3.47}, "Zn5": {"Vzz_1e21_V_per_m2": -3.82, "asymmetry": 0.0, "isotope": "67Zn", "quadrupole_coupling_size_MHz": 11.3, "highest_NQR_line_MHz": 3.38}, "Zn6": {"Vzz_1e21_V_per_m2": 2.45, "asymmetry": 0.45, "isotope": "67Zn", "quadrupole_coupling_size_MHz": 7.23, "highest_NQR_line_MHz": 2.09}, "Zn7": {"Vzz_1e21_V_per_m2": 2.26, "asymmetry": 0.99, "isotope": "67Zn", "quadrupole_coupling_size_MHz": 6.67, "highest_NQR_line_MHz": 1.77}}}, "structure": {"cell": {"a": 8.471, "b": 6.196, "c": 9.255}, "sites": [["Sc", "2a", 0, 0, 0], ["Ag", "2a", 0, 0, 0.4447], ["Zn", "2b", 0.5, 0, 0.4222], ["Zn", "2b", 0.5, 0, 0.976], ["Zn", "4c", 0.2439, 0, 0.2531], ["Zn", "4c", 0.2573, 0, 0.8039], ["Zn", "4d", 0, 0.2043, 0.7209], ["Zn", "4e", 0.5, 0.2186, 0.7029], ["Zn", "8f", 0.2595, 0.2184, 0.5318]], "relaxed_in": "r²SCAN", "starting_structure": "a calculated one from the Alexandria database"}, "ground_state": {"method": "r²SCAN", "program": "dft", "energy_above_hull_meV_per_atom": 101, "magnetic_order": "none"}, "notes_on_the_results": {"notes": ["In 10²¹ V/m², Vzz comes out as +0.28 (asymmetry 0.77) at Zn2. That isn't given as a value, since it changes much with the k-points.", "At Sc, a coarser mesh of k-points changes the gradient by 5%.", "At Ag, Zn1, Zn3, Zn4, Zn5, Zn6 and Zn7, a coarser mesh of k-points may change the gradient by up to a quarter, or by 0.04 × 10²¹ V/m² where it is small.", "Where the asymmetry is near 1, Vzz's sign and axis say little."]}, "run_times": {"this_property": ["r²SCAN single point with electric field gradients, 2 runs (16 atoms): 25 s (360 k-points) and 48 s (864 k-points) on 16 vCPUs (AMD EPYC)."]}}